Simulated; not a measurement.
{"material": "amorphous B₀.₈Al₀.₂O₁.₅ on GaN", "family": "amorphous insulators on GaN and silicon carbide", "design": {"channel": "GaN", "host": "B", "guest": "Al", "share": 0.2, "nitrogen": 0}, "what": "one periodic stack of amorphous B₀.₈Al₀.₂O₁.₅ and GaN(0001), with two interfaces", "formula": "Al11Ga120B43H18N120O90", "method": "Quenched from the melt with the learned potential PET-MAD, and partly relaxed in r²SCAN with the channel's inner planes held. The barriers use this stack's line-up, HSE06 edges for the channel, and dielectric-dependent PBE0 edges for the vibrating glass. The channel is two mirrored halves, whose backs are capped with hydrogen and face each other across a gap.", "check_against_measurements": {"summary": "Barriers for holes were compared with 18 photoemission values from three groups, mostly of simple oxides on GaN. A change of insulator within one group's values was 0.63 eV off, against 1.03 eV for predicting no change, but among the metal oxides alone it was hardly better than predicting no change. Barriers for electrons failed the same check (1.6 eV off, no better than no change), and oxynitrides, the interface's own dipole and the other properties are unchecked.", "properties": {"barrier for holes": {"bar": "missed, with an error in a change of 0.63 eV, where 0.5 was allowed and predicting no change gives 1.03", "least_change_taken_as_resolved": "0.65 eV"}}, "failed": {"barrier for electrons": "an error in a change of 1.63 eV, against a bar of 0.50 and 1.60 for predicting no change"}}, "known_limit": "Against 12 measured cases on GaN and SiC, ten of this method's conduction edges were within about 0.8 eV, as often high as low. MgO's was about 3 eV too low, and that of an oxide of Al and Ti 1.5 eV too high. So a change in the barrier for electrons between insulators was no better than predicting none.", "caveats": ["By our own rule, a cell is partly crystallised if its cations' strongest Bragg peak is over half a perfect crystal's. Glassy ones have 0.15 to 0.4 of it, and some lie between.", "The hybrid's gaps of these glasses can miss those of real films by about 2 eV either way. Silica's is 9.9 eV against a measured 8.9 (Afanas'ev and Stesmans, 2000), and MgO's barriers on GaN are 2.3 eV for holes and 0.1 for electrons, against a measured 1.2 and 2.8 (Supardan and colleagues, 2019)."], "quench_ps": 13.8, "partly_crystallised": false, "strongest_bragg_peak_of_the_cations": 0.207, "barriers_ev": {"electrons": 4.068, "holes": 2.095}, "r2scan_gap_at_one_k_point_ev": 1.85, "largest_force_left_ev_angstrom": 0.042, "structure_from_learned_potential": {"lattice_angstrom": [[9.567, 5.524, 0.0], [-9.567, 5.524, 0.0], [0.0, 0.0, 48.677]], "sites_fractional": [["Ga", 0.0022, 0.505, 0.5753], ["Ga", 0.1682, 0.829, 0.5773], ["Ga", 0.9942, 0.9965, 0.5793], ["Ga", 0.1645, 0.3379, 0.5747], ["Ga", 0.3432, 0.6656, 0.5755], ["Ga", 0.3368, 0.1664, 0.5727], ["Ga", 0.504, 0.5014, 0.5776], ["Ga", 0.6637, 0.8344, 0.5768], ["Ga", 0.4974, 0.998, 0.5742], ["Ga", 0.6703, 0.3302, 0.5759], ["Ga", 0.8316, 0.6609, 0.5757], ["Ga", 0.828, 0.1667, 0.5762], ["N", 0.1765, 0.6679, 0.563], ["N", 0.3301, 0.9977, 0.561], ["N", 0.1624, 0.1637, 0.5652], ["N", 0.3373, 0.4955, 0.5622], ["N", 0.5031, 0.8362, 0.5619], ["N", 0.5041, 0.3344, 0.5634], ["N", 0.6693, 0.6709, 0.5637], ["N", 0.8332, 0.0009, 0.5643], ["N", 0.6634, 0.1627, 0.5619], ["N", 0.8318, 0.4987, 0.5619], ["N", 0.9993, 0.8318, 0.5655], ["N", 0.9931, 0.333, 0.5628], ["Ga", 0.1688, 0.6675, 0.5231], ["Ga", 0.3329, 0.9991, 0.522], ["Ga", 0.1651, 0.1656, 0.5235], ["Ga", 0.3346, 0.4997, 0.5228], ["Ga", 0.5006, 0.8338, 0.5225], ["Ga", 0.5015, 0.3345, 0.5231], ["Ga", 0.6669, 0.6674, 0.5234], ["Ga", 0.8331, 0.9999, 0.5237], ["Ga", 0.6663, 0.1661, 0.5225], ["Ga", 0.8329, 0.4997, 0.5225], ["Ga", 0.0003, 0.8335, 0.524], ["Ga", 0.9983, 0.3333, 0.5229], ["N", 0.0, 0.5, 0.5099], ["N", 0.1667, 0.8333, 0.5099], ["N", 0.0, 0.0, 0.5099], ["N", 0.1667, 0.3333, 0.5099], ["N", 0.3333, 0.6667, 0.5099], ["N", 0.3333, 0.1667, 0.5099], ["N", 0.5, 0.5, 0.5099], ["N", 0.6667, 0.8333, 0.5099], ["N", 0.5, 0.0, 0.5099], ["N", 0.6667, 0.3333, 0.5099], ["N", 0.8333, 0.6667, 0.5099], ["N", 0.8333, 0.1667, 0.5099], ["Ga", 0.0, 0.5, 0.4697], ["Ga", 0.1667, 0.8333, 0.4697], ["Ga", 0.0, 0.0, 0.4697], ["Ga", 0.1667, 0.3333, 0.4697], ["Ga", 0.3333, 0.6667, 0.4697], ["Ga", 0.3333, 0.1667, 0.4697], ["Ga", 0.5, 0.5, 0.4697], ["Ga", 0.6667, 0.8333, 0.4697], ["Ga", 0.5, 0.0, 0.4697], ["Ga", 0.6667, 0.3333, 0.4697], ["Ga", 0.8333, 0.6667, 0.4697], ["Ga", 0.8333, 0.1667, 0.4697], ["N", 0.1667, 0.6667, 0.4565], ["N", 0.3333, 1.0, 0.4565], ["N", 0.1667, 0.1667, 0.4565], ["N", 0.3333, 0.5, 0.4565], ["N", 0.5, 0.8333, 0.4565], ["N", 0.5, 0.3333, 0.4565], ["N", 0.6667, 0.6667, 0.4565], ["N", 0.8333, 1.0, 0.4565], ["N", 0.6667, 0.1667, 0.4565], ["N", 0.8333, 0.5, 0.4565], ["N", 0.0, 0.8333, 0.4565], ["N", 1.0, 0.3333, 0.4565], ["Ga", 0.1667, 0.6667, 0.4163], ["Ga", 0.3333, 1.0, 0.4163], ["Ga", 0.1667, 0.1667, 0.4163], ["Ga", 0.3333, 0.5, 0.4163], ["Ga", 0.5, 0.8333, 0.4163], ["Ga", 0.5, 0.3333, 0.4163], ["Ga", 0.6667, 0.6667, 0.4163], ["Ga", 0.8333, 1.0, 0.4163], ["Ga", 0.6667, 0.1667, 0.4163], ["Ga", 0.8333, 0.5, 0.4163], ["Ga", 0.0, 0.8333, 0.4163], ["Ga", 1.0, 0.3333, 0.4163], ["N", 0.0, 0.5, 0.4032], ["N", 0.1667, 0.8333, 0.4032], ["N", 0.0, 0.0, 0.4032], ["N", 0.1667, 0.3333, 0.4032], ["N", 0.3333, 0.6667, 0.4032], ["N", 0.3333, 0.1667, 0.4032], ["N", 0.5, 0.5, 0.4032], ["N", 0.6667, 0.8333, 0.4032], ["N", 0.5, 0.0, 0.4032], ["N", 0.6667, 0.3333, 0.4032], ["N", 0.8333, 0.6667, 0.4032], ["N", 0.8333, 0.1667, 0.4032], ["Ga", 0.0, 0.5, 0.363], ["Ga", 0.1667, 0.8333, 0.363], ["Ga", 0.0, 0.0, 0.363], ["Ga", 0.1667, 0.3333, 0.363], ["Ga", 0.3333, 0.6667, 0.363], ["Ga", 0.3333, 0.1667, 0.363], ["Ga", 0.5, 0.5, 0.363], ["Ga", 0.6667, 0.8333, 0.363], ["Ga", 0.5, 0.0, 0.363], ["Ga", 0.6667, 0.3333, 0.363], ["Ga", 0.8333, 0.6667, 0.363], ["Ga", 0.8333, 0.1667, 0.363], ["N", 0.1667, 0.6667, 0.3498], ["N", 0.3333, 1.0, 0.3498], ["N", 0.1667, 0.1667, 0.3498], ["N", 0.3333, 0.5, 0.3498], ["N", 0.5, 0.8333, 0.3498], ["N", 0.5, 0.3333, 0.3498], ["N", 0.6667, 0.6667, 0.3498], ["N", 0.8333, 1.0, 0.3498], ["N", 0.6667, 0.1667, 0.3498], ["N", 0.8333, 0.5, 0.3498], ["N", 0.0, 0.8333, 0.3498], ["N", 1.0, 0.3333, 0.3498], ["H", 0.3333, 1.0, 0.3289], ["H", 0.1667, 0.1667, 0.3289], ["H", 0.3333, 0.5, 0.3289], ["H", 0.5, 0.8333, 0.3289], ["H", 0.6667, 0.6667, 0.3289], ["H", 0.6667, 0.1667, 0.3289], ["H", 0.8333, 0.5, 0.3289], ["H", 0.0, 0.8333, 0.3289], ["H", 1.0, 0.3333, 0.3289], ["Ga", 0.0093, 0.4959, 0.9988], ["Ga", 0.1719, 0.8334, 0.007], ["Ga", 0.002, 0.9976, 0.0016], ["Ga", 0.1644, 0.3304, 0.0017], ["Ga", 0.3505, 0.664, 0.997], ["Ga", 0.3347, 0.1711, 0.0001], ["Ga", 0.5069, 0.5056, 0.9957], ["Ga", 0.6656, 0.8367, 0.9986], ["Ga", 0.5039, 0.006, 0.0011], ["Ga", 0.6621, 0.3305, 0.0011], ["Ga", 0.835, 0.6706, 0.9991], ["Ga", 0.8328, 0.1636, 0.0025], ["N", 0.1775, 0.6672, 0.0114], ["N", 0.3349, 0.0033, 0.0139], ["N", 0.1643, 0.164, 0.0142], ["N", 0.3351, 0.494, 0.0125], ["N", 0.5019, 0.838, 0.013], ["N", 0.4999, 0.3358, 0.0138], ["N", 0.6693, 0.6718, 0.0121], ["N", 0.8351, 0.9958, 0.0137], ["N", 0.6692, 0.1697, 0.0148], ["N", 0.8388, 0.5016, 0.0101], ["N", 0.0043, 0.8325, 0.0145], ["N", 0.9984, 0.3299, 0.0148], ["Ga", 0.1687, 0.6647, 0.0532], ["Ga", 0.3353, 0.0025, 0.0541], ["Ga", 0.1666, 0.1665, 0.0537], ["Ga", 0.3347, 0.4992, 0.0526], ["Ga", 0.5003, 0.8336, 0.0529], ["Ga", 0.4997, 0.3346, 0.0531], ["Ga", 0.6659, 0.6669, 0.0523], ["Ga", 0.8329, 0.9986, 0.0535], ["Ga", 0.667, 0.1674, 0.054], ["Ga", 0.8342, 0.5003, 0.0522], ["Ga", 0.9991, 0.8333, 0.0545], ["Ga", 0.9999, 0.3326, 0.054], ["N", 0.0, 0.5, 0.0665], ["N", 0.1667, 0.8333, 0.0665], ["N", 0.0, 0.0, 0.0665], ["N", 0.1667, 0.3333, 0.0665], ["N", 0.3333, 0.6667, 0.0665], ["N", 0.3333, 0.1667, 0.0665], ["N", 0.5, 0.5, 0.0665], ["N", 0.6667, 0.8333, 0.0665], ["N", 0.5, 0.0, 0.0665], ["N", 0.6667, 0.3333, 0.0665], ["N", 0.8333, 0.6667, 0.0665], ["N", 0.8333, 0.1667, 0.0665], ["Ga", 0.0, 0.5, 0.1067], ["Ga", 0.1667, 0.8333, 0.1067], ["Ga", 0.0, 0.0, 0.1067], ["Ga", 0.1667, 0.3333, 0.1067], ["Ga", 0.3333, 0.6667, 0.1067], ["Ga", 0.3333, 0.1667, 0.1067], ["Ga", 0.5, 0.5, 0.1067], ["Ga", 0.6667, 0.8333, 0.1067], ["Ga", 0.5, 0.0, 0.1067], ["Ga", 0.6667, 0.3333, 0.1067], ["Ga", 0.8333, 0.6667, 0.1067], ["Ga", 0.8333, 0.1667, 0.1067], ["N", 0.1667, 0.6667, 0.1199], ["N", 0.3333, 1.0, 0.1199], ["N", 0.1667, 0.1667, 0.1199], ["N", 0.3333, 0.5, 0.1199], ["N", 0.5, 0.8333, 0.1199], ["N", 0.5, 0.3333, 0.1199], ["N", 0.6667, 0.6667, 0.1199], ["N", 0.8333, 1.0, 0.1199], ["N", 0.6667, 0.1667, 0.1199], ["N", 0.8333, 0.5, 0.1199], ["N", 0.0, 0.8333, 0.1199], ["N", 1.0, 0.3333, 0.1199], ["Ga", 0.1667, 0.6667, 0.1601], ["Ga", 0.3333, 1.0, 0.1601], ["Ga", 0.1667, 0.1667, 0.1601], ["Ga", 0.3333, 0.5, 0.1601], ["Ga", 0.5, 0.8333, 0.1601], ["Ga", 0.5, 0.3333, 0.1601], ["Ga", 0.6667, 0.6667, 0.1601], ["Ga", 0.8333, 1.0, 0.1601], ["Ga", 0.6667, 0.1667, 0.1601], ["Ga", 0.8333, 0.5, 0.1601], ["Ga", 0.0, 0.8333, 0.1601], ["Ga", 1.0, 0.3333, 0.1601], ["N", 0.0, 0.5, 0.1732], ["N", 0.1667, 0.8333, 0.1732], ["N", 0.0, 0.0, 0.1732], ["N", 0.1667, 0.3333, 0.1732], ["N", 0.3333, 0.6667, 0.1732], ["N", 0.3333, 0.1667, 0.1732], ["N", 0.5, 0.5, 0.1732], ["N", 0.6667, 0.8333, 0.1732], ["N", 0.5, 0.0, 0.1732], ["N", 0.6667, 0.3333, 0.1732], ["N", 0.8333, 0.6667, 0.1732], ["N", 0.8333, 0.1667, 0.1732], ["Ga", 0.0, 0.5, 0.2134], ["Ga", 0.1667, 0.8333, 0.2134], ["Ga", 0.0, 0.0, 0.2134], ["Ga", 0.1667, 0.3333, 0.2134], ["Ga", 0.3333, 0.6667, 0.2134], ["Ga", 0.3333, 0.1667, 0.2134], ["Ga", 0.5, 0.5, 0.2134], ["Ga", 0.6667, 0.8333, 0.2134], ["Ga", 0.5, 0.0, 0.2134], ["Ga", 0.6667, 0.3333, 0.2134], ["Ga", 0.8333, 0.6667, 0.2134], ["Ga", 0.8333, 0.1667, 0.2134], ["N", 0.1667, 0.6667, 0.2266], ["N", 0.3333, 1.0, 0.2266], ["N", 0.1667, 0.1667, 0.2266], ["N", 0.3333, 0.5, 0.2266], ["N", 0.5, 0.8333, 0.2266], ["N", 0.5, 0.3333, 0.2266], ["N", 0.6667, 0.6667, 0.2266], ["N", 0.8333, 1.0, 0.2266], ["N", 0.6667, 0.1667, 0.2266], ["N", 0.8333, 0.5, 0.2266], ["N", 0.0, 0.8333, 0.2266], ["N", 1.0, 0.3333, 0.2266], ["H", 0.3333, 1.0, 0.2475], ["H", 0.1667, 0.1667, 0.2475], ["H", 0.3333, 0.5, 0.2475], ["H", 0.5, 0.8333, 0.2475], ["H", 0.6667, 0.6667, 0.2475], ["H", 0.6667, 0.1667, 0.2475], ["H", 0.8333, 0.5, 0.2475], ["H", 0.0, 0.8333, 0.2475], ["H", 1.0, 0.3333, 0.2475], ["Al", 0.5556, 0.7535, 0.939], ["O", 0.9301, 0.5543, 0.6526], ["O", 0.3529, 0.8095, 0.8132], ["O", 0.0194, 0.3378, 0.9258], ["O", 0.2424, 0.752, 0.6983], ["B", 0.2238, 0.1656, 0.8907], ["O", 0.4776, 0.9106, 0.6841], ["O", 0.9445, 0.9894, 0.6176], ["O", 0.6964, 0.1578, 0.709], ["O", 0.3626, 0.142, 0.6128], ["B", 0.7682, 0.0328, 0.9493], ["B", 0.727, 0.243, 0.7302], ["B", 0.2341, 0.2332, 0.7306], ["O", 0.5991, 0.4717, 0.7535], ["O", 0.6631, 0.32, 0.7348], ["O", 0.1734, 0.0958, 0.6416], ["O", 0.6709, 0.1878, 0.652], ["O", 0.4047, 0.4141, 0.8357], ["B", 0.4883, 0.8158, 0.8865], ["O", 0.5248, 0.7458, 0.7162], ["B", 0.1588, 0.958, 0.8658], ["O", 0.2067, 0.4202, 0.7693], ["O", 0.7895, 0.6983, 0.8831], ["O", 0.4226, 0.0726, 0.8369], ["O", 0.6556, 0.8446, 0.6163], ["O", 0.4616, 0.9942, 0.6116], ["O", 0.5236, 0.6326, 0.7583], ["B", 0.9333, 0.8568, 0.9495], ["O", 0.3037, 0.3152, 0.6188], ["O", 0.0494, 0.2875, 0.6943], ["Al", 0.9717, 0.3337, 0.8108], ["B", 0.1117, 0.2842, 0.7663], ["O", 0.6406, 0.582, 0.8437], ["O", 0.3597, 0.9914, 0.7116], ["B", 0.5589, 0.5446, 0.7704], ["O", 0.8452, 0.6149, 0.6918], ["B", 0.1767, 0.3916, 0.7057], ["O", 0.4296, 0.8837, 0.8735], ["O", 0.1807, 0.852, 0.8524], ["O", 0.6165, 0.2873, 0.9629], ["O", 0.583, 0.106, 0.7841], ["B", 0.7198, 0.2157, 0.6264], ["O", 0.5607, 0.1487, 0.9221], ["O", 0.969, 0.9214, 0.663], ["O", 0.8181, 0.1475, 0.9655], ["B", 0.1602, 0.6106, 0.7003], ["Al", 0.1659, 0.1634, 0.9488], ["B", 0.6834, 0.2394, 0.7924], ["Al", 0.7984, 0.0043, 0.6353], ["O", 0.7102, 0.9662, 0.6678], ["O", 0.266, 0.348, 0.7149], ["O", 0.678, 0.5671, 0.6559], ["B", 0.3761, 0.3844, 0.8637], ["O", 0.0161, 0.9924, 0.9614], ["Al", 0.5933, 0.6384, 0.8795], ["O", 0.6569, 0.702, 0.9177], ["O", 0.5452, 0.2617, 0.8719], ["B", 0.043, 0.8165, 0.8413], ["O", 0.2102, 0.892, 0.6132], ["O", 0.4735, 0.7959, 0.9144], ["B", 0.6098, 0.0019, 0.7769], ["O", 0.9458, 0.8916, 0.7118], ["B", 0.7921, 0.7509, 0.9091], ["O", 0.0411, 0.2476, 0.8297], ["B", 0.3829, 0.7797, 0.7883], ["B", 0.5547, 0.1473, 0.9492], ["O", 0.1785, 0.1862, 0.9143], ["B", 0.5314, 0.5081, 0.8252], ["B", 0.1934, 0.5288, 0.7818], ["O", 0.6907, 0.8942, 0.9604], ["O", 0.4202, 0.6588, 0.6082], ["O", 0.086, 0.499, 0.7984], ["O", 0.6634, 0.4297, 0.9224], ["Al", 0.5715, 0.8011, 0.6824], ["O", 0.1406, 0.3863, 0.6096], ["B", 0.3584, 0.8808, 0.6984], ["B", 0.2779, 0.1854, 0.626], ["O", 0.7365, 0.7887, 0.7372], ["O", 0.2709, 0.2509, 0.8685], ["O", 0.1884, 0.3583, 0.6557], ["B", 0.6843, 0.562, 0.6283], ["B", 0.8059, 0.8081, 0.7138], ["O", 0.502, 0.0314, 0.9646], ["B", 0.9973, 0.2575, 0.8545], ["O", 0.2287, 0.0403, 0.8863], ["O", 0.9776, 0.1379, 0.6536], ["B", 0.2699, 0.0423, 0.7105], ["O", 0.5016, 0.7026, 0.6534], ["B", 0.0262, 0.9337, 0.6885], ["O", 0.7831, 0.138, 0.615], ["B", 0.3422, 0.9981, 0.6144], ["B", 0.7506, 0.6389, 0.6782], ["B", 0.9323, 0.5748, 0.6801], ["O", 0.5569, 0.7662, 0.8707], ["O", 0.8334, 0.2613, 0.7481], ["O", 0.1309, 0.2955, 0.9635], ["O", 0.7911, 0.0444, 0.9222], ["B", 0.2117, 0.3598, 0.6283], ["O", 0.0785, 0.4824, 0.9655], ["B", 0.8621, 0.3776, 0.8695], ["Al", 0.6398, 0.0739, 0.6786], ["O", 0.9121, 0.8474, 0.9216], ["Al", 0.6501, 0.2951, 0.9018], ["O", 0.0395, 0.9318, 0.8518], ["O", 0.7248, 0.7377, 0.6898], ["O", 0.3112, 0.1771, 0.9639], ["O", 0.2149, 0.5284, 0.7075], ["Al", 0.8038, 0.6065, 0.8541], ["O", 0.2961, 0.6593, 0.7746], ["O", 0.448, 0.4735, 0.8839], ["O", 0.5079, 0.8674, 0.775], ["O", 0.9596, 0.3707, 0.8534], ["O", 0.0182, 0.5929, 0.6081], ["O", 0.7916, 0.2613, 0.8082], ["O", 0.7249, 0.3209, 0.6111], ["B", 0.5888, 0.7213, 0.7369], ["O", 0.0194, 0.5523, 0.6962], ["O", 0.8785, 0.7388, 0.9641], ["O", 0.8114, 0.4646, 0.8664], ["B", 0.4802, 0.1647, 0.855], ["O", 0.8006, 0.2827, 0.8912], ["O", 0.166, 0.9879, 0.6912], ["O", 0.9775, 0.2268, 0.7778], ["O", 0.1399, 0.1959, 0.7517], ["Al", 0.3586, 0.8879, 0.8432], ["B", 0.5208, 0.7343, 0.6268], ["O", 0.973, 0.1809, 0.8768], ["O", 0.8226, 0.6211, 0.6161], ["O", 0.2957, 0.1544, 0.7261], ["B", 0.0663, 0.2594, 0.6678], ["B", 0.0282, 0.0335, 0.6436], ["O", 0.5965, 0.4932, 0.9644], ["B", 0.6218, 0.4088, 0.9486], ["O", 0.745, 0.0365, 0.7696], ["O", 0.9438, 0.6979, 0.832], ["B", 0.8471, 0.1691, 0.7642], ["B", 0.0703, 0.3728, 0.9508], ["O", 0.4587, 0.6552, 0.9682], ["O", 0.5744, 0.5097, 0.6122], ["B", 0.6423, 0.3773, 0.758], ["Al", 0.8982, 0.2023, 0.9059], ["O", 0.5534, 0.5301, 0.7981], ["B", 0.9259, 0.5868, 0.6261], ["O", 0.6642, 0.3478, 0.7841]]}, "structure_after_r2scan": {"lattice_angstrom": [[9.567, 5.524, 0.0], [-9.567, 5.524, 0.0], [0.0, 0.0, 48.677]], "sites_fractional": [["Ga", 0.0011, 0.5052, 0.5757], ["Ga", 0.1675, 0.8297, 0.5772], ["Ga", 0.9921, 0.9968, 0.5793], ["Ga", 0.1646, 0.3382, 0.5752], ["Ga", 0.3419, 0.6666, 0.5761], ["Ga", 0.3369, 0.1665, 0.573], ["Ga", 0.5044, 0.5017, 0.5777], ["Ga", 0.6629, 0.835, 0.5774], ["Ga", 0.4975, 0.9979, 0.5741], ["Ga", 0.6708, 0.3316, 0.5754], ["Ga", 0.8312, 0.6616, 0.5759], ["Ga", 0.8278, 0.1676, 0.5764], ["N", 0.1751, 0.6682, 0.5632], ["N", 0.3304, 0.9984, 0.561], ["N", 0.1627, 0.164, 0.5654], ["N", 0.3375, 0.497, 0.5627], ["N", 0.5026, 0.8357, 0.562], ["N", 0.5036, 0.3348, 0.5635], ["N", 0.6695, 0.6722, 0.5638], ["N", 0.8316, 0.0013, 0.5642], ["N", 0.6634, 0.1632, 0.5618], ["N", 0.8321, 0.5003, 0.5617], ["N", 0.9988, 0.8328, 0.5655], ["N", 0.9936, 0.3338, 0.5631], ["Ga", 0.1687, 0.6675, 0.5233], ["Ga", 0.333, 0.9991, 0.5221], ["Ga", 0.165, 0.1657, 0.5237], ["Ga", 0.3347, 0.5001, 0.5231], ["Ga", 0.5006, 0.8336, 0.5227], ["Ga", 0.5015, 0.3347, 0.5231], ["Ga", 0.6671, 0.6679, 0.5235], ["Ga", 0.8326, 0.9999, 0.5238], ["Ga", 0.6663, 0.1661, 0.5225], ["Ga", 0.8332, 0.5001, 0.5225], ["Ga", 0.0001, 0.8336, 0.5241], ["Ga", 0.9982, 0.3334, 0.5231], ["N", 0.0, 0.5, 0.5099], ["N", 0.1667, 0.8333, 0.5099], ["N", 0.0, 0.0, 0.5099], ["N", 0.1667, 0.3333, 0.5099], ["N", 0.3333, 0.6667, 0.5099], ["N", 0.3333, 0.1667, 0.5099], ["N", 0.5, 0.5, 0.5099], ["N", 0.6667, 0.8333, 0.5099], ["N", 0.5, 0.0, 0.5099], ["N", 0.6667, 0.3333, 0.5099], ["N", 0.8333, 0.6667, 0.5099], ["N", 0.8333, 0.1667, 0.5099], ["Ga", 0.0, 0.5, 0.4697], ["Ga", 0.1667, 0.8333, 0.4697], ["Ga", 0.0, 0.0, 0.4697], ["Ga", 0.1667, 0.3333, 0.4697], ["Ga", 0.3333, 0.6667, 0.4697], ["Ga", 0.3333, 0.1667, 0.4697], ["Ga", 0.5, 0.5, 0.4697], ["Ga", 0.6667, 0.8333, 0.4697], ["Ga", 0.5, 0.0, 0.4697], ["Ga", 0.6667, 0.3333, 0.4697], ["Ga", 0.8333, 0.6667, 0.4697], ["Ga", 0.8333, 0.1667, 0.4697], ["N", 0.1667, 0.6667, 0.4565], ["N", 0.3333, 1.0, 0.4565], ["N", 0.1667, 0.1667, 0.4565], ["N", 0.3333, 0.5, 0.4565], ["N", 0.5, 0.8333, 0.4565], ["N", 0.5, 0.3333, 0.4565], ["N", 0.6667, 0.6667, 0.4565], ["N", 0.8333, 1.0, 0.4565], ["N", 0.6667, 0.1667, 0.4565], ["N", 0.8333, 0.5, 0.4565], ["N", 0.0, 0.8333, 0.4565], ["N", 1.0, 0.3333, 0.4565], ["Ga", 0.1667, 0.6667, 0.4163], ["Ga", 0.3333, 1.0, 0.4163], ["Ga", 0.1667, 0.1667, 0.4163], ["Ga", 0.3333, 0.5, 0.4163], ["Ga", 0.5, 0.8333, 0.4163], ["Ga", 0.5, 0.3333, 0.4163], ["Ga", 0.6667, 0.6667, 0.4163], ["Ga", 0.8333, 1.0, 0.4163], ["Ga", 0.6667, 0.1667, 0.4163], ["Ga", 0.8333, 0.5, 0.4163], ["Ga", 0.0, 0.8333, 0.4163], ["Ga", 1.0, 0.3333, 0.4163], ["N", 0.0, 0.5, 0.4032], ["N", 0.1667, 0.8333, 0.4032], ["N", 0.0, 0.0, 0.4032], ["N", 0.1667, 0.3333, 0.4032], ["N", 0.3333, 0.6667, 0.4032], ["N", 0.3333, 0.1667, 0.4032], ["N", 0.5, 0.5, 0.4032], ["N", 0.6667, 0.8333, 0.4032], ["N", 0.5, 0.0, 0.4032], ["N", 0.6667, 0.3333, 0.4032], ["N", 0.8333, 0.6667, 0.4032], ["N", 0.8333, 0.1667, 0.4032], ["Ga", 0.0, 0.5, 0.363], ["Ga", 0.1667, 0.8333, 0.363], ["Ga", 0.0, 0.0, 0.363], ["Ga", 0.1667, 0.3333, 0.363], ["Ga", 0.3333, 0.6667, 0.363], ["Ga", 0.3333, 0.1667, 0.363], ["Ga", 0.5, 0.5, 0.363], ["Ga", 0.6667, 0.8333, 0.363], ["Ga", 0.5, 0.0, 0.363], ["Ga", 0.6667, 0.3333, 0.363], ["Ga", 0.8333, 0.6667, 0.363], ["Ga", 0.8333, 0.1667, 0.363], ["N", 0.1667, 0.6667, 0.3498], ["N", 0.3333, 1.0, 0.3498], ["N", 0.1667, 0.1667, 0.3498], ["N", 0.3333, 0.5, 0.3498], ["N", 0.5, 0.8333, 0.3498], ["N", 0.5, 0.3333, 0.3498], ["N", 0.6667, 0.6667, 0.3498], ["N", 0.8333, 1.0, 0.3498], ["N", 0.6667, 0.1667, 0.3498], ["N", 0.8333, 0.5, 0.3498], ["N", 0.0, 0.8333, 0.3498], ["N", 1.0, 0.3333, 0.3498], ["H", 0.3333, 1.0, 0.3289], ["H", 0.1667, 0.1667, 0.3289], ["H", 0.3333, 0.5, 0.3289], ["H", 0.5, 0.8333, 0.3289], ["H", 0.6667, 0.6667, 0.3289], ["H", 0.6667, 0.1667, 0.3289], ["H", 0.8333, 0.5, 0.3289], ["H", 0.0, 0.8333, 0.3289], ["H", 1.0, 0.3333, 0.3289], ["Ga", 0.0057, 0.4943, 0.9984], ["Ga", 0.1695, 0.8331, 0.0065], ["Ga", 0.9998, 0.9969, 0.0016], ["Ga", 0.1616, 0.3295, 0.0012], ["Ga", 0.3484, 0.6636, 0.9979], ["Ga", 0.3318, 0.1718, 0.9995], ["Ga", 0.5047, 0.508, 0.996], ["Ga", 0.6638, 0.8374, 0.999], ["Ga", 0.5017, 0.0068, 0.0008], ["Ga", 0.6599, 0.331, 0.001], ["Ga", 0.8319, 0.6697, 0.9988], ["Ga", 0.8307, 0.1638, 0.0025], ["N", 0.1746, 0.6659, 0.0111], ["N", 0.3327, 0.0037, 0.0135], ["N", 0.162, 0.1639, 0.0141], ["N", 0.3316, 0.4925, 0.0129], ["N", 0.5, 0.8391, 0.0131], ["N", 0.4974, 0.3355, 0.0137], ["N", 0.6681, 0.6728, 0.0124], ["N", 0.8337, 0.9964, 0.0138], ["N", 0.6673, 0.1703, 0.0147], ["N", 0.8368, 0.5014, 0.0101], ["N", 0.0022, 0.832, 0.0144], ["N", 0.9971, 0.3298, 0.0147], ["Ga", 0.1683, 0.6645, 0.053], ["Ga", 0.3351, 0.0028, 0.0538], ["Ga", 0.1664, 0.1667, 0.0535], ["Ga", 0.334, 0.4985, 0.0527], ["Ga", 0.5003, 0.8341, 0.053], ["Ga", 0.4992, 0.3343, 0.0529], ["Ga", 0.6659, 0.6671, 0.0524], ["Ga", 0.8329, 0.9989, 0.0535], ["Ga", 0.6668, 0.1675, 0.0539], ["Ga", 0.8338, 0.5002, 0.0521], ["Ga", 0.9988, 0.8332, 0.0543], ["Ga", 0.9998, 0.3326, 0.0539], ["N", 0.0, 0.5, 0.0665], ["N", 0.1667, 0.8333, 0.0665], ["N", 0.0, 0.0, 0.0665], ["N", 0.1667, 0.3333, 0.0665], ["N", 0.3333, 0.6667, 0.0665], ["N", 0.3333, 0.1667, 0.0665], ["N", 0.5, 0.5, 0.0665], ["N", 0.6667, 0.8333, 0.0665], ["N", 0.5, 0.0, 0.0665], ["N", 0.6667, 0.3333, 0.0665], ["N", 0.8333, 0.6667, 0.0665], ["N", 0.8333, 0.1667, 0.0665], ["Ga", 0.0, 0.5, 0.1067], ["Ga", 0.1667, 0.8333, 0.1067], ["Ga", 0.0, 0.0, 0.1067], ["Ga", 0.1667, 0.3333, 0.1067], ["Ga", 0.3333, 0.6667, 0.1067], ["Ga", 0.3333, 0.1667, 0.1067], ["Ga", 0.5, 0.5, 0.1067], ["Ga", 0.6667, 0.8333, 0.1067], ["Ga", 0.5, 0.0, 0.1067], ["Ga", 0.6667, 0.3333, 0.1067], ["Ga", 0.8333, 0.6667, 0.1067], ["Ga", 0.8333, 0.1667, 0.1067], ["N", 0.1667, 0.6667, 0.1199], ["N", 0.3333, 1.0, 0.1199], ["N", 0.1667, 0.1667, 0.1199], ["N", 0.3333, 0.5, 0.1199], ["N", 0.5, 0.8333, 0.1199], ["N", 0.5, 0.3333, 0.1199], ["N", 0.6667, 0.6667, 0.1199], ["N", 0.8333, 1.0, 0.1199], ["N", 0.6667, 0.1667, 0.1199], ["N", 0.8333, 0.5, 0.1199], ["N", 0.0, 0.8333, 0.1199], ["N", 1.0, 0.3333, 0.1199], ["Ga", 0.1667, 0.6667, 0.1601], ["Ga", 0.3333, 1.0, 0.1601], ["Ga", 0.1667, 0.1667, 0.1601], ["Ga", 0.3333, 0.5, 0.1601], ["Ga", 0.5, 0.8333, 0.1601], ["Ga", 0.5, 0.3333, 0.1601], ["Ga", 0.6667, 0.6667, 0.1601], ["Ga", 0.8333, 1.0, 0.1601], ["Ga", 0.6667, 0.1667, 0.1601], ["Ga", 0.8333, 0.5, 0.1601], ["Ga", 0.0, 0.8333, 0.1601], ["Ga", 1.0, 0.3333, 0.1601], ["N", 0.0, 0.5, 0.1732], ["N", 0.1667, 0.8333, 0.1732], ["N", 0.0, 0.0, 0.1732], ["N", 0.1667, 0.3333, 0.1732], ["N", 0.3333, 0.6667, 0.1732], ["N", 0.3333, 0.1667, 0.1732], ["N", 0.5, 0.5, 0.1732], ["N", 0.6667, 0.8333, 0.1732], ["N", 0.5, 0.0, 0.1732], ["N", 0.6667, 0.3333, 0.1732], ["N", 0.8333, 0.6667, 0.1732], ["N", 0.8333, 0.1667, 0.1732], ["Ga", 0.0, 0.5, 0.2134], ["Ga", 0.1667, 0.8333, 0.2134], ["Ga", 0.0, 0.0, 0.2134], ["Ga", 0.1667, 0.3333, 0.2134], ["Ga", 0.3333, 0.6667, 0.2134], ["Ga", 0.3333, 0.1667, 0.2134], ["Ga", 0.5, 0.5, 0.2134], ["Ga", 0.6667, 0.8333, 0.2134], ["Ga", 0.5, 0.0, 0.2134], ["Ga", 0.6667, 0.3333, 0.2134], ["Ga", 0.8333, 0.6667, 0.2134], ["Ga", 0.8333, 0.1667, 0.2134], ["N", 0.1667, 0.6667, 0.2266], ["N", 0.3333, 1.0, 0.2266], ["N", 0.1667, 0.1667, 0.2266], ["N", 0.3333, 0.5, 0.2266], ["N", 0.5, 0.8333, 0.2266], ["N", 0.5, 0.3333, 0.2266], ["N", 0.6667, 0.6667, 0.2266], ["N", 0.8333, 1.0, 0.2266], ["N", 0.6667, 0.1667, 0.2266], ["N", 0.8333, 0.5, 0.2266], ["N", 0.0, 0.8333, 0.2266], ["N", 1.0, 0.3333, 0.2266], ["H", 0.3333, 1.0, 0.2475], ["H", 0.1667, 0.1667, 0.2475], ["H", 0.3333, 0.5, 0.2475], ["H", 0.5, 0.8333, 0.2475], ["H", 0.6667, 0.6667, 0.2475], ["H", 0.6667, 0.1667, 0.2475], ["H", 0.8333, 0.5, 0.2475], ["H", 0.0, 0.8333, 0.2475], ["H", 1.0, 0.3333, 0.2475], ["Al", 0.5448, 0.7515, 0.94], ["O", 0.9191, 0.5498, 0.653], ["O", 0.334, 0.7878, 0.8152], ["O", 0.0081, 0.3257, 0.9248], ["O", 0.2408, 0.7528, 0.7001], ["B", 0.1983, 0.1798, 0.8878], ["O", 0.4689, 0.9207, 0.6849], ["O", 0.9355, 0.9877, 0.6171], ["O", 0.6654, 0.1805, 0.7073], ["O", 0.3634, 0.1397, 0.613], ["B", 0.7564, 0.0315, 0.9495], ["B", 0.693, 0.2605, 0.7293], ["B", 0.2007, 0.2194, 0.7328], ["O", 0.5791, 0.4985, 0.7543], ["O", 0.6298, 0.3379, 0.7344], ["O", 0.1656, 0.0908, 0.6391], ["O", 0.6637, 0.1925, 0.6509], ["O", 0.3785, 0.4444, 0.8384], ["B", 0.4434, 0.7899, 0.889], ["O", 0.5292, 0.7699, 0.7178], ["B", 0.1415, 0.9806, 0.8576], ["O", 0.1707, 0.4128, 0.7692], ["O", 0.7773, 0.7017, 0.883], ["O", 0.4365, 0.0525, 0.841], ["O", 0.6503, 0.8474, 0.6168], ["O", 0.4629, 0.9933, 0.6115], ["O", 0.5389, 0.6832, 0.7626], ["B", 0.9291, 0.8561, 0.9495], ["O", 0.3098, 0.3163, 0.6198], ["O", 0.0354, 0.2895, 0.693], ["Al", 0.9349, 0.3305, 0.8105], ["B", 0.0719, 0.2777, 0.7659], ["O", 0.6223, 0.5893, 0.8441], ["O", 0.3451, 0.9898, 0.7147], ["B", 0.5471, 0.5734, 0.7726], ["O", 0.8457, 0.6279, 0.6917], ["B", 0.1601, 0.3871, 0.7063], ["O", 0.3536, 0.8253, 0.8769], ["O", 0.1662, 0.8746, 0.8453], ["O", 0.6148, 0.2906, 0.9626], ["O", 0.5449, 0.1211, 0.7836], ["B", 0.7182, 0.2209, 0.6259], ["O", 0.5457, 0.1528, 0.9218], ["O", 0.9658, 0.9196, 0.6622], ["O", 0.8151, 0.1468, 0.9656], ["B", 0.1542, 0.6121, 0.7014], ["Al", 0.1573, 0.1607, 0.9479], ["B", 0.65, 0.2525, 0.7917], ["Al", 0.792, 0.0084, 0.6359], ["O", 0.7043, 0.9783, 0.6686], ["O", 0.2396, 0.334, 0.7165], ["O", 0.6799, 0.5866, 0.6558], ["B", 0.3546, 0.4093, 0.8663], ["O", 0.0102, 0.9912, 0.9616], ["Al", 0.5832, 0.6481, 0.8804], ["O", 0.6499, 0.7092, 0.9181], ["O", 0.5222, 0.2584, 0.8724], ["B", 0.0185, 0.8187, 0.8387], ["O", 0.2116, 0.8888, 0.6131], ["O", 0.4429, 0.7765, 0.9171], ["B", 0.5636, 0.0131, 0.7754], ["O", 0.9491, 0.9042, 0.7112], ["B", 0.7838, 0.754, 0.9093], ["O", 0.9951, 0.2283, 0.827], ["B", 0.3503, 0.7749, 0.7881], ["B", 0.5489, 0.1509, 0.9489], ["O", 0.1514, 0.1557, 0.9133], ["B", 0.5063, 0.5245, 0.8267], ["B", 0.162, 0.5238, 0.7819], ["O", 0.6808, 0.8937, 0.9609], ["O", 0.4104, 0.6641, 0.6098], ["O", 0.0567, 0.4958, 0.7991], ["O", 0.6558, 0.4351, 0.9225], ["Al", 0.5665, 0.814, 0.6834], ["O", 0.1385, 0.3776, 0.6105], ["B", 0.3504, 0.8852, 0.7003], ["B", 0.2775, 0.1832, 0.6257], ["O", 0.745, 0.8187, 0.7376], ["O", 0.23, 0.2917, 0.8719], ["O", 0.1878, 0.3501, 0.6565], ["B", 0.685, 0.5726, 0.6285], ["B", 0.8086, 0.8258, 0.7139], ["O", 0.5015, 0.0354, 0.9643], ["B", 0.9602, 0.2411, 0.8524], ["O", 0.2238, 0.0779, 0.8748], ["O", 0.9726, 0.1354, 0.6533], ["B", 0.2559, 0.0408, 0.7124], ["O", 0.4982, 0.7138, 0.6546], ["B", 0.0267, 0.9393, 0.6875], ["O", 0.7815, 0.1423, 0.6151], ["B", 0.343, 0.9958, 0.6145], ["B", 0.7515, 0.6538, 0.6785], ["B", 0.9272, 0.5797, 0.6803], ["O", 0.5305, 0.7656, 0.8724], ["O", 0.796, 0.2724, 0.7475], ["O", 0.1252, 0.2948, 0.9629], ["O", 0.7679, 0.0411, 0.9221], ["B", 0.213, 0.355, 0.6291], ["O", 0.0596, 0.4731, 0.9641], ["B", 0.8392, 0.3738, 0.869], ["Al", 0.629, 0.0841, 0.6785], ["O", 0.9049, 0.848, 0.9216], ["Al", 0.6349, 0.3001, 0.9015], ["O", 0.0086, 0.9331, 0.8478], ["O", 0.7239, 0.7501, 0.6908], ["O", 0.305, 0.1799, 0.9634], ["O", 0.2041, 0.5252, 0.7084], ["Al", 0.7825, 0.6043, 0.854], ["O", 0.2654, 0.6538, 0.7741], ["O", 0.444, 0.4816, 0.8865], ["O", 0.4567, 0.8809, 0.7731], ["O", 0.929, 0.3608, 0.8517], ["O", 0.0135, 0.5866, 0.6089], ["O", 0.757, 0.2699, 0.8075], ["O", 0.7271, 0.3274, 0.6105], ["B", 0.5984, 0.7555, 0.7389], ["O", 0.0148, 0.559, 0.6965], ["O", 0.8785, 0.738, 0.9639], ["O", 0.7864, 0.4599, 0.8665], ["B", 0.4728, 0.1517, 0.8574], ["O", 0.7845, 0.2842, 0.8916], ["O", 0.167, 0.9964, 0.69], ["O", 0.9357, 0.2263, 0.7758], ["O", 0.1007, 0.1863, 0.7526], ["Al", 0.3295, 0.8653, 0.8445], ["B", 0.5141, 0.7403, 0.6278], ["O", 0.938, 0.1671, 0.875], ["O", 0.8221, 0.6239, 0.616], ["O", 0.2609, 0.1376, 0.7301], ["B", 0.0602, 0.2571, 0.6675], ["B", 0.0214, 0.0302, 0.6424], ["O", 0.603, 0.4998, 0.9658], ["B", 0.6208, 0.4137, 0.949], ["O", 0.6978, 0.0441, 0.7676], ["O", 0.9235, 0.6924, 0.8322], ["B", 0.8057, 0.1754, 0.7627], ["B", 0.0579, 0.3656, 0.9499], ["O", 0.4552, 0.6507, 0.9693], ["O", 0.5742, 0.5188, 0.6125], ["B", 0.6148, 0.3977, 0.7579], ["Al", 0.8777, 0.197, 0.9053], ["O", 0.5198, 0.538, 0.7994], ["B", 0.9204, 0.5831, 0.6265], ["O", 0.6364, 0.3647, 0.7838]]}, "definitions": "The barrier for holes is the channel's valence edge less the insulator's, and that for electrons is the insulator's conduction edge less the channel's. By our own rule, the glass's valence edge passes over one filled level for every 20 anions, which in oxides usually puts it 0.2 to 0.7 eV under the highest, and with nitrogen can put it further. Its conduction edge passes over up to as many empty levels that are spread over fewer than ten atoms.", "run_times": ["r²SCAN and HSE06 on the channel's crystal (4 atoms): 11 s on 16 vCPUs (Intel Xeon).", "melt, quench and vibrations of the glass with PET-MAD, 6 runs (125 atoms): 2,141 to 2,921 s each on 4 vCPUs (AMD EPYC).", "r²SCAN relaxation of the glass in the DFT code, 6 runs (125 atoms): 354 to 1,582 s each on 16 vCPUs (AMD EPYC, Intel Xeon).", "levels of the glass in the DFT code, once with HSE06 and twice with dielectric-dependent PBE0, 6 runs (125 atoms): 179 to 398 s each on 16 vCPUs (AMD EPYC, Intel Xeon).", "melt and quench of the insulator on the channel with PET-MAD, 10 runs (312 atoms): 1,239 to 1,897 s each on 16 vCPUs (AMD EPYC).", "r²SCAN relaxation of the stack in the DFT code, 10 runs (402 atoms): 391 to 921 s each on 16 vCPUs (AMD EPYC)."]}